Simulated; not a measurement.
{"formula": "Ba2CuSnS5", "space_group": "Cmc2_1", "property": "Bader charges", "method": {"name": "r²SCAN+rVV10, with Bader's analysis of the density", "program": "our DFT code", "known_error": "In our tests on over 100 crystals, our DFT code's and VASP's mean charges of an element differed by 0.01 e in the median, and by about 0.3 e at most, in perchlorates, where our DFT code's match a calculation with all the electrons."}, "notes": ["Sites are numbered by element in the order of the structure's list, and are given only where an element's atoms differ by 0.05 e or more.", "A Bader charge is not an oxidation state: in a salt it's usually smaller, and in an alloy it also counts how the atoms share the space.", "Our own script averages the atoms' charges, and gives any maximum of the density on a bond between two like atoms of a non-metal or metalloid to those atoms.", "Electrons between the atoms, as in an electride, count as an atom's unless the density has a maximum there.", "The values leave out spin–orbit coupling."], "caution": "The crystal's structure or ground state is in some doubt; see the notes after the results.", "values": {"mean_charges_e": {"Ba": 1.48, "Cu": 0.62, "Sn": 1.65, "S": -1.05}, "charges_of_unlike_sites_e": {"S1": -0.79, "S2": -1.09, "S3": -1.05, "S4": -1.15, "S5": -1.14}, "mean_basin_volumes_Å3": {"Ba": 25.7, "Cu": 13.8, "Sn": 15.4, "S": 28.9}}, "structure": {"cell": {"a": 4.007, "b": 18.145, "c": 12.4}, "sites": [["Ba", "4a", 0, 0.1166, 0], ["Ba", "4a", 0, 0.1254, 0.3849], ["Cu", "4a", 0, 0.4352, 0.2726], ["Sn", "4a", 0, 0.2116, 0.6799], ["S", "4a", 0, 0.0701, 0.6878], ["S", "4a", 0, 0.2895, 0.0418], ["S", "4a", 0, 0.3035, 0.322], ["S", "4a", 0, 0.3473, 0.6913], ["S", "4a", 0, 0.501, 0.4247]], "relaxed_in": "r²SCAN+rVV10", "starting_structure": "a calculated one from the Alexandria database"}, "ground_state": {"method": "r²SCAN+rVV10", "program": "our DFT code", "energy_above_hull_meV_per_atom": 86, "magnetic_order": "antiferromagnetic"}, "notes_on_the_results": {"notes": ["The remaining notes are on the crystal's structure and ground state.", "DFT often gives a metal weak moments that the real one lacks, so this one's may not be real."]}, "run_times": {"this_property": ["Our DFT code, r²SCAN+rVV10 single point with Bader charges (18 atoms, 270 k-points, spin-polarised): 3.4 min on 16 vCPUs (AMD EPYC)."]}}